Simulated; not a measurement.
{"formula": "MgAl2O4", "space_group": "P3m1", "property": "relaxed structure and formation energy", "method": {"name": "r²SCAN", "program": "dft", "known_error": "On oxides and halides in our tests, it missed measured formation enthalpies by 0.07 eV per atom and volumes by 1% on average. Its competing phases and elements may have used any of our builds. Put on one zero, their energies agreed within 0.13 meV per atom in nine of ten, but about one magnetic run in fifty ended in another state."}, "notes": ["A learned potential took the relaxation's first steps, and DFT finished it. No distortion of lower symmetry was looked for, except any that an order of spins or orbitals brings, so the crystal may be unstable against one.", "The hull is built from a list of measured and predicted phases of these elements, in the same method. Most of those were relaxed by a learned potential and then loosely by DFT, which in a few left the potential's cell as it was.", "A label such as Mg1 counts that element's sites, in the structure's order.", "The formation energy is relative to hcp Mg, fcc Al and O₂ molecules.", "The relaxed crystal is itself among the listed phases, one from the Materials Project.", "The gap in r²SCAN is typically 20 to 30% too narrow, by our tests."], "structure": {"cell": {"a": 5.713, "c": 14.005}, "sites": [["Mg", "1a", 0, 0, 0], ["Mg", "1a", 0, 0, 0.2491], ["Mg", "1a", 0, 0, 0.6223], ["Mg", "1b", "1/3", "2/3", 0.3379], ["Mg", "1b", "1/3", "2/3", 0.58], ["Mg", "1c", "2/3", "1/3", 0.9178], ["Al", "1b", "1/3", "2/3", 0.9611], ["Al", "1c", "2/3", "1/3", 0.2931], ["Al", "1c", "2/3", "1/3", 0.6696], ["Al", "3d", 0.1689, 0.8311, 0.7933], ["Al", "3d", 0.5002, 0.4998, 0.1267], ["Al", "3d", 0.8361, 0.1639, 0.458], ["O", "1a", 0, 0, 0.3857], ["O", "1a", 0, 0, 0.8584], ["O", "1b", "1/3", "2/3", 0.1967], ["O", "1b", "1/3", "2/3", 0.7219], ["O", "1c", "2/3", "1/3", 0.0558], ["O", "1c", "2/3", "1/3", 0.5405], ["O", "3d", 0.1539, 0.8461, 0.5301], ["O", "3d", 0.1845, 0.8155, 0.0472], ["O", "3d", 0.481, 0.519, 0.8726], ["O", "3d", 0.5206, 0.4794, 0.3808], ["O", "3d", 0.815, 0.185, 0.2042], ["O", "3d", 0.8369, 0.1631, 0.7171]], "relaxed_in": "r²SCAN", "before_relaxation": {"source": "a calculated one from the Materials Project", "space_group": "P3m1", "cell": {"a": 5.774, "c": 14.159}, "sites": [["Mg", "1a", 0, 0, 0], ["Mg", "1a", 0, 0, 0.2498], ["Mg", "1a", 0, 0, 0.6228], ["Mg", "1b", "1/3", "2/3", 0.338], ["Mg", "1b", "1/3", "2/3", 0.5804], ["Mg", "1c", "2/3", "1/3", 0.9179], ["Al", "1b", "1/3", "2/3", 0.9612], ["Al", "1c", "2/3", "1/3", 0.2934], ["Al", "1c", "2/3", "1/3", 0.6702], ["Al", "3d", 0.169, 0.831, 0.7935], ["Al", "3d", 0.5002, 0.4998, 0.1268], ["Al", "3d", 0.8361, 0.1639, 0.4585], ["O", "1a", 0, 0, 0.3863], ["O", "1a", 0, 0, 0.8583], ["O", "1b", "1/3", "2/3", 0.1967], ["O", "1b", "1/3", "2/3", 0.7222], ["O", "1c", "2/3", "1/3", 0.056], ["O", "1c", "2/3", "1/3", 0.5413], ["O", "3d", 0.1538, 0.8462, 0.5305], ["O", "3d", 0.1846, 0.8154, 0.0472], ["O", "3d", 0.4808, 0.5192, 0.8728], ["O", "3d", 0.5208, 0.4792, 0.3812], ["O", "3d", 0.815, 0.185, 0.2044], ["O", "3d", 0.8369, 0.1631, 0.7174]]}}, "values": {"formation_energy_eV_per_atom": -3.245, "energy_above_hull_meV_per_atom": 9, "cohesive_energy_eV_per_atom": 6.14, "band_gap_eV": 5.68, "gap_is_direct": true, "least_direct_gap_eV": 5.68, "density_g_per_cm3": 3.58, "volume_Å3_per_atom": 9.43, "magnetic_order": "none", "dimensions_of_bonding": 3, "is_polar": true, "nearest_neighbours_Å": {"Al–O": 1.81, "Mg–O": 1.91}, "neighbours": {"Mg1, Mg2, Mg5 and Mg6": "4 O at 1.91 to 1.99 Å [MgO₄ tetrahedron]", "Mg3": "6 O (3 at 2.00 and 3 at 2.09 Å) [MgO₆ octahedron, angles 83 to 97°]", "Mg4": "4 O (3 at 1.95 and 1 at 1.98 Å) [MgO₄ tetrahedron]", "Al1, Al2, Al4, Al5 and Al6": "6 O at 1.87 to 2.04 Å [AlO₆ octahedron, angles 82 to 98°]", "Al3": "4 O at 1.81 Å [AlO₄ tetrahedron]", "O1, O2, O3, O4, O5, O8, O9, O10, O11 and O12": "3 Al at 1.81 to 1.96 Å and 1 Mg at 1.91 to 2.09 Å", "O6": "4 Al (1 at 1.81 and 3 at 2.04 Å)", "O7": "2 Al at 1.87 Å and 2 Mg at 1.91 and 2.00 Å"}, "shortest_distances_of_other_pairs_Å": {"Al–Al": 2.81, "Mg–Al": 2.82, "Mg–Mg": 3.35}, "lowest_mixture_of_other_formulas": [{"formula": "Mg3Al14O24", "space_group": "Cm", "share_of_atoms": 0.837, "formation_energy_eV_per_atom": -3.26, "structure_is_from": "the Materials Project"}, {"formula": "MgO", "space_group": "Fm-3m", "share_of_atoms": 0.163, "formation_energy_eV_per_atom": -2.973, "structure_is_from": "the Materials Project"}], "energy_above_that_mixture_meV_per_atom": -32}, "measured": ["Measured on MgAl2O4 (Fd-3m): cohesive energy 6.101 eV per atom.", "Measured on MgAl2O4 (spinel, Fd-3m): density 3.6 g/cm³ (298 K).", "Measured on MgAl2O4 (Fd-3m): density 3.6 g/cm³.", "Measured on MgAl2O4 (spinel, Fd-3m): formation enthalpy -2299.3 kJ/mol (298 K).", "Measured on MgAl2O4 (spinel, Fd-3m): formation enthalpy -2300.3 kJ/mol, or -3.4059 eV/atom (298 K, assessed for consistency with phase equilibria).", "Measured on MgAl2O4 (spinel, Fd-3m): formation enthalpy -2288 kJ/mol (298 K).", "Measured on MgAl2O4 (Fd-3m): volume 9.87 Å³/atom (diffraction).", "Measured on MgAl2O4 (Fd-3m): volume 9.42 Å³/atom (diffraction)."], "notes_on_the_results": {"notes": ["Through their 4 O, Mg1, Mg2, Mg4 and Mg6 each share corners with 12 Al. Through its 6 O, Mg3 shares edges with 6 Al, and corners with 3 Mg (Mg–O–Mg 118°) and 3 Al. Through its 4 O, Mg5 shares corners with 3 Mg (Mg–O–Mg 118°) and 9 Al. Through its 4 to 6 O, each Al shares edges with 0 to 1 Mg and 0 to 6 Al, and corners with 3 to 6 Mg and 0 to 9 Al (Al–O–Al 125°).", "The crystal lies 9 meV per atom above another structure of this formula, a measured one (COD 9005807) in space group Fd-3m. That structure has a formation energy of −3.254 eV per atom and 9.4 Å³ per atom, and is listed with 14 atoms in its primitive cell. On its own mesh of k-points, that structure's gap is 6.2 eV in r²SCAN.", "No moments survive from a start with parallel spins.", "The band gap is direct, at Γ. The valence bands are as high at a point near k = (0, 0.14, 0.44), to within 0.01 eV. Here k is in the reciprocal axes of the conventional cell."]}, "run_times": {"relaxation_and_ground_state": ["The learned potential PET-MAD, first guess at the structure, which DFT may not use (42 atoms): 22 s on 4 vCPUs (AMD EPYC).", "r²SCAN single point, 2 runs (42 atoms): 14 s (36 k-points, spin-polarised) and 21 s (144 k-points) on 16 vCPUs (AMD EPYC).", "r²SCAN relaxation (42 atoms, 36 k-points, 4 steps): 16 s on 16 vCPUs (AMD EPYC).", "r²SCAN single point with band energies, 2 runs (42 atoms, 36 k-points): 15 s (bands at 34 k-points) and 17 s (bands at 15 k-points) on 16 vCPUs (AMD EPYC).", "Together these used 24 vCPU-minutes."]}}